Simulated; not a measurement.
{"formula": "Y3MgRu", "space_group": "Fmmm", "property": "magnetic moments under pressure", "method": {"name": "r²SCAN, from cells of slightly less and more volume with the shape and atoms relaxed, at 0 K", "program": "dft", "known_error": "In our tests of r²SCAN on three strongly magnetic metals, the net moment's fall with pressure was within 12% of the measured one in two of them, but three times too small in YFe₂, and in 29 crystals whose d ln m/d ln V was 1 or more, another meta-GGA found no magnetic order in half, and typically differed by a factor of two in the rest."}, "caution": "Some of these results are doubtful; see the notes after them.", "structure": {"cell": {"a": 6.58, "b": 9.852, "c": 16.154}, "sites": [["Y", "8i", 0, 0, 0.2045], ["Y", "16m", 0, 0.1949, 0.3871], ["Mg", "8g", 0.2078, 0, 0], ["Ru", "8f", 0.25, 0.25, 0.25]], "relaxed_in": "r²SCAN", "starting_structure": "a calculated one from the Alexandria database"}, "values": {"log_moment_slope_with_log_volume": 4.42, "hydrostatic_bulk_modulus_GPa": 50.0}, "ground_state": {"method": "r²SCAN", "program": "dft", "energy_above_hull_meV_per_atom": 30, "magnetic_order": "ferromagnetic", "kind_of_order_is_decided_in_this_method": false}, "notes_on_the_results": {"notes": ["With 2% less and more volume (steps of 0.02 in ln V), and the shape and atoms relaxed, in the same magnetic order, the pressure changes by +1.04 and −0.96 GPa, which is a bulk modulus of 50.0 GPa. Each 1% of volume changes a by 0.19%, b by 0.40% and c by 0.40%.", "The integral of the spin density's size, which is 0.07 μB per atom, changes by −9.03% when squeezed and by +8.65% when stretched, so d ln m/d ln V is 4.42. The net moment changes by −0.006 and +0.004 μB per formula unit.", "In this method a strain lowers the structure's energy, so it is mechanically unstable, and these results are for it with its symmetry kept.", "The remaining notes are on the crystal's structure and ground state.", "DFT often gives a metal weak moments that the real one lacks, so this one's may not be real."]}, "run_times": {"this_property": ["r²SCAN relaxation in a fixed cell, 6 runs (10 atoms, 324 k-points, spin-polarised): from 41 s (2 steps) to 2.3 min (4 steps) on 16 vCPUs (Intel Xeon), summing to 8.7 min."]}}